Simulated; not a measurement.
{"formula": "Hf2Nb4C3S3", "space_group": "C2/c", "property": "Bader charges", "method": {"name": "r²SCAN, with Bader's analysis of the density", "program": "our DFT code", "known_error": "In our tests on over 100 crystals, our DFT code's and VASP's mean charges of an element differed by 0.01 e in the median, and by about 0.3 e at most, in perchlorates, where our DFT code's match a calculation with all the electrons."}, "notes": ["A Bader charge is not an oxidation state: in a salt it's usually smaller, and in an alloy it also counts how the atoms share the space.", "Our own script averages the atoms' charges, and gives any maximum of the density on a bond between two like atoms of a non-metal or metalloid to those atoms.", "Electrons between the atoms, as in an electride, count as an atom's unless the density has a maximum there.", "The values leave out spin–orbit coupling."], "structure": {"cell": {"a": 10.059, "b": 5.831, "c": 12.073, "beta": 106.02}, "sites": [["Hf", "8f", 0.0512, 0.0843, 0.8982], ["Nb", "8f", 0.1146, 0.4219, 0.0919], ["Nb", "8f", 0.2166, 0.4152, 0.408], ["C", "4c", 0.25, 0.25, 0], ["C", "8f", 0.0808, 0.2432, 0.5], ["S", "4e", 0, 0.5753, 0.25], ["S", "8f", 0.1708, 0.0888, 0.2496]], "relaxed_in": "r²SCAN", "starting_structure": "a calculated one from the Open Quantum Materials Database"}, "values": {"mean_charges_e": {"Hf": 1.91, "Nb": 1.51, "C": -1.98, "S": -1.3}, "mean_basin_volumes_Å3": {"Hf": 11.7, "Nb": 12.6, "C": 12.4, "S": 19.7}}, "ground_state": {"method": "r²SCAN", "program": "our DFT code", "energy_above_hull_meV_per_atom": 0, "magnetic_order": "none"}, "run_times": {"this_property": ["Our DFT code, r²SCAN single point with Bader charges (24 atoms, 288 k-points): 28 s on 16 vCPUs (AMD EPYC)."]}}